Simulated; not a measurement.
{"film": "amorphous InGaZnO₄ of low density (4.75 g/cm³)", "defect": "an oxygen vacancy", "method": "Plane-wave PAW DFT in VASP 6.6.1, with the potentials In_d, Ga_d_GW, Zn, O and H, at 450 eV, in a periodic amorphous cell of about 72 metal atoms, made self-consistent at the one k-point (¼, ¼, ¼). Each run begins with a rough one in PBEsol, which in a charged cell gives a BRMIX warning, as it starts from neutral atoms. Every run is a single point at a structure that r²SCAN relaxed in our DFT code, in a cell that a learned potential had quenched. A defect's structure is a minimum from a search about one site. It needn't be the lowest there, nor its charge the stable one. The cell has one defect for about 100 O, and a uniform background cancels any charge. Its O are matched to the perfect film's by the least movement, which also names any vacant site, and a distance from the defect is from the nearest of that site and its H. The O K edge is the absorption of X-rays by one O's 1s electron, in the dipole approximation, as the mean of three polarisations. The cell is made self-consistent, without spin, with a whole 1s electron or half of one taken from that O and from the cell, in the meta-GGA r²SCAN or LAK. With that density held, the empty levels are found at four special k-points. A line's energy is its level, plus the cost in total energy of the whole hole in the same functional, plus one constant for each method, which puts crystalline ZnO's highest peak at 537.6 eV, the median of seven published spectra, which span 1.1 eV. Lines are Gaussians, 1 eV wide at half height, and there are no vibrations or excitations of a second electron. Everything is for 528 to 548 eV. The edge is where the cross-section first reaches 0.25 Mb, the mean energy is weighted by it, and a peak is a maximum that stands out by 3% of the highest. An initial-state shift is the depth of r²SCAN's 1s level with no hole, less the mean in the perfect cell. For that, the levels of the half of the atoms that lie furthest from the defect are aligned with the perfect cell's. The O is the hydroxyl's, or at a vacancy the one within 4 Å whose level the vacancy changes most, up or down. It's compared with the O at the same site of the perfect film. A film's spectrum would be the mean over all its O. The initial-state shifts aren't corrected for the charged defect's periodic images or background. In, Ga and Zn count as bonded to O within 2.65, 2.35 and 2.5 Å, and to H within 2.45, 2.2 and 2.25, and H to O within 1.3.", "film's_making": "The film is modelled by 8 cubic, periodic and stoichiometric cells of 168 atoms, with no surface and no hydrogen of their own. A learned potential cooled each from a melt, at 10 K/ps from 1,900 to 700 K, in a swollen box that it then released, which left it less dense, with wider voids. r²SCAN relaxed the cells to zero pressure, though a cube keeps a shear stress of about 1 GPa, and aged them: it put a vacancy (neutral, and +2) or a proton at each O, or a hydride beside each metal atom, relaxed, undid that and relaxed again, and kept any form that was over 0.04 eV lower with no O–O or metal–metal bond. A wider search can still find lower ones. A sputtered or ALD film isn't made so, and its structure may differ.", "known_errors": "At three sites in r²SCAN with a whole hole, a 3×3×3 mesh in place of the four k-points changed the cross-section by 1% on average, and moved the edge and peaks by at most 0.1 eV, though a faint peak can come or go. No larger cell was tried, and no second code has repeated a spectrum.", "lab_check": "Six measured peaks of crystalline β-Ga₂O₃, In₂O₃ and Mg(OH)₂ were compared with our nearest ones. On the scale that we had fixed beforehand, from the highest peaks of ZnO and MgO, r²SCAN's with a whole hole were 1.0 eV off on average, or 30% of the peaks' spacing, which misses our bar of 15%. That matched different peaks of MgO, so after seeing the spectra we set the scale here on ZnO alone. On it the miss is 0.5 eV (15%) with a whole hole in either functional, which is no fresh test. Half a hole does as well on the oxides, but gives no separate first peak in the hydroxide. The heights weren't checked, and we found no measured spectrum of a film like these or of a defect.", "series": "O K edges: oxygen vacancies in amorphous InGaZnO₄ of low density (4.75 g/cm³)", "cell": {"name": "cell 5, site 103", "atoms_with_no_defect": "In24 Ga24 Zn24 O96", "side_Å": 13.77, "film's_density_g/cm³": 4.75}, "charge": "+2", "metals_about_the_vacant_site_in_the_perfect_film": "In3Ga", "atoms_within_4_Å_of_the_defect_or_described_below,_by_their_numbers_in_this_cell,_xyz_in_Å": "the vacant site: 0.00 0.00 0.00; O 80: 0.54 0.87 -2.04; In 21: -0.13 2.31 -0.62; In 0: -0.03 -1.17 -2.27; Ga 32: 2.53 -0.97 0.36; O 87: 1.87 -1.69 -1.45; O 151: 2.16 0.07 2.07; In 8: -2.59 0.65 1.42; O 140: -2.19 2.06 -0.38; O 163: -0.94 1.74 2.35; O 165: 1.64 -2.56 1.01; O 142: 3.12 0.68 -0.37; O 90: -3.21 -0.59 -0.10; O 88: -1.23 -2.70 -1.49; O 159: 1.21 3.08 0.64; O 144: -1.73 -2.57 1.52; O 155: -2.04 -0.58 -2.82; Zn 52: 2.21 2.04 1.90; Zn 67: 2.69 0.99 -2.19; In 1: -3.28 0.81 -1.76; Zn 65: -0.10 -3.53 1.56; Ga 35: -3.13 -2.46 0.30", "about_this_form": ["This form is a minimum in r²SCAN, but not in HSE06. Relaxing it in HSE06 in our DFT code led to another structure, with a move of 1.0 Å and a formation energy about 0.1 eV lower. All values here, HSE06's included, are at r²SCAN's structure.", "The film doesn't go back once this defect is undone, so its changes include a lasting rearrangement."], "O": "atom 80", "is": "the most changed O within 4 Å", "neighbours_(and_how_many_O_each_metal_has)": "In at 2.13 Å (4 O), In at 2.13 Å (5 O), Zn at 2.17 Å (4 O), In at 2.27 Å (5 O)", "from_the_defect_Å": 2.28, "in_the_perfect_film": "Zn at 2.04 Å (4 O), In at 2.11 Å (5 O), In at 2.15 Å (6 O), In at 2.20 Å (5 O)", "moved_from_there_Å": 0.38, "initial-state_shift_in_r²SCAN_eV": 0.69, "of_which_the_change_from_the_perfect_film_eV": 0.69, "absorption_in_the_perfect_film": {"cross-section_in_Mb_at_every_0.5_eV_from_528_eV": {"r²SCAN, whole hole": "0.00 0.00 0.00 0.00 0.00 0.02 0.06 0.18 0.37 0.63 0.84 0.90 0.89 0.87 0.81 0.72 0.68 0.74 0.77 0.64 0.54 0.56 0.61 0.70 0.73 0.62 0.52 0.48 0.44 0.41 0.40 0.39 0.38 0.38 0.38 0.34 0.32 0.32 0.34 0.34 0.32", "r²SCAN, half a hole": "0.00 0.00 0.00 0.00 0.01 0.05 0.12 0.24 0.41 0.61 0.73 0.84 0.96 0.95 0.87 0.80 0.82 0.94 0.90 0.73 0.68 0.71 0.76 0.85 0.86 0.75 0.69 0.61 0.55 0.53 0.52 0.49 0.48 0.47 0.42 0.38 0.38 0.39 0.38 0.36 0.36", "LAK, whole hole": "0.00 0.00 0.00 0.00 0.00 0.02 0.08 0.20 0.38 0.61 0.78 0.85 0.89 0.89 0.82 0.73 0.69 0.72 0.71 0.57 0.50 0.53 0.59 0.67 0.68 0.58 0.51 0.48 0.43 0.40 0.40 0.39 0.37 0.38 0.37 0.34 0.31 0.33 0.35 0.33 0.32"}, "peaks_in_eV_(and_Mb)": {"r²SCAN, whole hole": "533.6 (0.90), 536.8 (0.78), 539.8 (0.74)", "r²SCAN, half a hole": "534.2 (0.97), 536.6 (0.95), 539.7 (0.88)", "LAK, whole hole": "534.3 (0.90), 536.7 (0.74), 539.7 (0.69), 547.0 (0.35)"}, "edge_eV": {"r²SCAN, whole hole": 531.71, "r²SCAN, half a hole": 531.54, "LAK, whole hole": 531.65}, "mean_energy_eV": {"r²SCAN, whole hole": 538.5, "r²SCAN, half a hole": 538.69, "LAK, whole hole": 538.48}}, "absorption_with_the_defect": {"cross-section_in_Mb_at_every_0.5_eV_from_528_eV": {"r²SCAN, whole hole": "0.00 0.00 0.00 0.00 0.01 0.05 0.13 0.27 0.59 0.96 1.11 0.91 0.77 0.74 0.71 0.66 0.64 0.70 0.70 0.66 0.56 0.50 0.52 0.56 0.58 0.56 0.51 0.47 0.47 0.47 0.42 0.38 0.34 0.33 0.32 0.31 0.30 0.29 0.28 0.30 0.32", "r²SCAN, half a hole": "0.00 0.00 0.00 0.00 0.02 0.07 0.18 0.36 0.60 0.91 1.06 1.00 0.93 0.90 0.83 0.75 0.76 0.87 0.90 0.79 0.64 0.63 0.70 0.72 0.72 0.68 0.61 0.59 0.61 0.59 0.51 0.45 0.42 0.39 0.37 0.36 0.34 0.33 0.33 0.35 0.36", "LAK, whole hole": "0.00 0.00 0.00 0.00 0.02 0.09 0.17 0.33 0.66 0.98 1.01 0.80 0.72 0.72 0.71 0.65 0.66 0.69 0.65 0.61 0.52 0.46 0.49 0.54 0.57 0.55 0.50 0.48 0.48 0.45 0.40 0.34 0.33 0.33 0.32 0.31 0.30 0.29 0.29 0.30 0.33"}, "peaks_in_eV_(and_Mb)": {"r²SCAN, whole hole": "532.9 (1.12), 536.7 (0.71), 540.0 (0.58)", "r²SCAN, half a hole": "533.0 (1.06), 536.9 (0.91), 539.7 (0.73)", "LAK, whole hole": "532.8 (1.04), 536.4 (0.69), 540.0 (0.57)"}, "edge_eV": {"r²SCAN, whole hole": 531.46, "r²SCAN, half a hole": 531.23, "LAK, whole hole": 531.32}, "mean_energy_eV": {"r²SCAN, whole hole": 538.1, "r²SCAN, half a hole": 538.24, "LAK, whole hole": 538.06}}, "change_from_the_perfect_film_eV": {"edge": {"r²SCAN, whole hole": -0.25, "r²SCAN, half a hole": -0.31, "LAK, whole hole": -0.33}, "mean energy": {"r²SCAN, whole hole": -0.39, "r²SCAN, half a hole": -0.45, "LAK, whole hole": -0.43}}, "run_times": ["r²SCAN ground state, with core levels and field gradients, in VASP, 2 runs (167 to 168 atoms): 510 to 758 s each on 16 vCPUs (Intel Xeon).", "r²SCAN single point with a core hole, and its absorption at that density, in VASP, 2 runs (167 to 168 atoms): 2,648 to 3,264 s each on 16 vCPUs (Intel Xeon).", "r²SCAN single point with half a core hole, and its absorption at that density, in VASP, 2 runs (167 to 168 atoms): 2,497 to 3,982 s each on 16 vCPUs (Intel Xeon).", "LAK single point with a core hole, and its absorption at that density, in VASP, 2 runs (167 to 168 atoms): 3,361 to 3,414 s each on 16 vCPUs (Intel Xeon).", "LAK ground state, with core levels and field gradients, in VASP, 2 runs (167 to 168 atoms): 976 to 1,189 s each on 16 vCPUs (AMD EPYC, Intel Xeon)."]}